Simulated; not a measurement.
{"formula": "BaO", "space_group": "P6_3/mmc", "property": "point defect", "of": {"defect": "Ni on Ba's site"}, "method": {"name": "HSE06 supercell at one k-point, with the atoms held where r²SCAN left them after a search in PBEsol, and corrected for its size", "program": "VASP 6.6.1, with our DFT code for the band gap and the permittivities, and pydefect 0.10.1 for the correction", "known_error": "Twelve levels of V to Ni in five semiconductors, none an oxide or halide, lay 0.2 eV too near the valence band on average and up to 0.75."}, "notes": ["Charges from +2 to −2 were calculated, in a supercell of 48 atoms whose images lie 10.1 Å apart. There, at one mean-value k-point, away from Γ, VASP relaxed 21 defect structures with PBEsol, and then, with r²SCAN, the best at each charge that the defect held. A relaxation stops, often at its first step in the second functional, once it is predicted to gain under 4 meV more in the first or 8 meV in the second, and that gain is counted. One that runs out of steps may have up to 50 meV left. The size correction (after Kumagai and Oba) uses a static permittivity of 16 to 38 by axis.", "Where Ni has a partly filled d or f shell, its levels are less sure, since its structures and spins are r²SCAN's, and a hybrid too can misplace such a shell.", "An electron that might trap itself beside it wasn't sought. Places off the site weren't searched at a charge of 0, and so small an ion may lie lower at one. Only the nearest neighbours are listed, so longer bonds may be left out.", "The remaining notes are on the crystal's structure and ground state.", "A real form can lie above another if it is made at high pressure or temperature. DFT can also misrank two forms, as r²SCAN puts rutile above anatase, and hcp Co above bcc.", "The gap in r²SCAN is typically 20 to 30% too narrow, by our tests."], "caution": "Some of these results are doubtful; see the notes after them.", "values": {"host_band_gap_eV": 3.81, "stable_charges": [1, 0, -1], "transition_levels": [{"charges": "+1/0", "above_valence_band_eV": 0.76, "below_conduction_band_eV": 3.04}, {"charges": "0/-1", "above_valence_band_eV": 2.23, "below_conduction_band_eV": 1.57}]}, "structure": {"cell": {"a": 3.787, "c": 6.616}, "sites": [["Ba", "2c", "1/3", "2/3", 0.25], ["O", "2a", 0, 0, 0]], "relaxed_in": "r²SCAN", "starting_structure": "a calculated one from the Materials Project"}, "ground_state": {"method": "r²SCAN", "program": "our DFT code", "energy_above_hull_meV_per_atom": 15, "magnetic_order": "none"}, "notes_on_the_results": {"notes": ["VASP then ran HSE06 on five of the defect's structures and on the perfect cell, with the atoms held. Those are the states that were stable in r²SCAN or might become so, and the hybrid hasn't tested any other charge. The valence-band top is the perfect cell's highest level, moved by r²SCAN's step from its k-point to the true top, and the gap of 3.8 eV is HSE06's by our DFT code.", "As the Fermi level rises through the gap, the defect's charge goes from +1 to 0, then −1. (+1/0) lies 0.76 eV above the valence-band top and 3.04 eV below the conduction-band bottom. (0/−1) lies 2.23 eV above the valence-band top and 1.57 eV below the conduction-band bottom.", "Counting from the valence-band top, the study from r²SCAN's energies, in the same gap, has (+2/+1) at 0.48 eV; (+1/0) at 1.27 eV; (0/−1) at 2.26 eV; (−1/−2) at 3.40 eV.", "At a charge of 0, with two unpaired electrons and 84% of the atoms' spin on one Ni, it has 3 O at 1.90 to 2.03 Å, where Ba had 6 O at 2.74 Å, and lies 0.7 Å off the site, and 2 O atoms have moved 0.7 Å towards the defect's site. At a charge of −1, with one unpaired electron and 91% of the atoms' spin on one Ni, it has 2 O at 1.82 Å, where Ba had 6 O at 2.74 Å, and lies 1.3 Å off the site. At a charge of +1, with one unpaired electron and 80% of the atoms' spin on one Ni, it has 4 O at 1.84 to 1.97 Å, where Ba had 6 O at 2.74 Å, and lies 0.8 Å off the site, and 4 O atoms have moved 0.6 to 0.7 Å towards the defect's site.", "HSE06 often makes so wide a gap too narrow, by a few tenths of an eV or, in the widest, by over 2 eV, so levels may lie further from one edge or both than is given, and one just inside the true gap may be missed.", "The remaining notes are on the crystal's structure and ground state.", "The crystal lies 15 meV per atom above another structure of this formula, a measured one (COD 9008599) in space group Fm-3m."]}, "run_times": {"this_property": ["Our DFT code, r²SCAN single point (4 atoms, 144 k-points): 4 s on 4 vCPUs (Intel Xeon).", "Our DFT code, HSE06 single point with band energies (4 atoms, 144 k-points, bands at 1 k-point): 7 s on 16 vCPUs (AMD EPYC).", "Our DFT code, r²SCAN single point with band energies (4 atoms, 320 k-points, bands at 4 k-points): 7 s on 4 vCPUs (Intel Xeon Platinum 8259CL).", "Our DFT code, r²SCAN DFPT Γ-point phonons, permittivity and Born charges with their ground state (4 atoms, 196 k-points, 196-point k-mesh for the density and further k-points of its own for the field's response): 15 s on 4 vCPUs (Intel Xeon 6975P-C).", "pydefect, finite-size charge corrections, 26 runs: 2 to 3 s each on 4 vCPUs (AMD EPYC), summing to 58 s.", "Its runs, timed or not, include those on the perfect crystal, and the semilocal search for the defect's structures."]}}